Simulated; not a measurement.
{"formula": "Ba5Pt2O9", "space_group": "P321", "property": "vacancy", "of": {"defect": "O vacancy", "site": ["O", "6g", 0.1764, 0.4939, 0.4663], "charge": 0}, "method": {"name": "r²SCAN supercell, relaxed in a fixed cell", "program": "dft", "known_error": "In 25 pure metals the vacancy's energy was 0.3 eV from the measured one on average and up to 1.1 eV off, and O's in twelve oxides 0.8 eV and up to 1.9; no alloy or metallic compound was checked, and of magnetic compounds only two oxides, whose O vacancies were 0.3 and 0.9 eV too high."}, "notes": ["It is in a supercell of 96 atoms that repeats every 10.2 Å.", "In the compound the chemical potential of O is at most its element's, and wherever it is lower, the vacancy costs less by as much.", "Only the neutral defect was calculated, though in a crystal with a gap a charged one may cost less.", "An element's sites are numbered in the order in which the structure lists them.", "The values leave out spin–orbit coupling.", "The remaining notes are on the crystal's structure and ground state.", "In our tests on compounds of Rh, Ir, Pd, Pt or Au with oxygen or a halogen, the gap in r²SCAN was typically 30 to 50% narrower than HSE06's, which may itself be too wide.", "With spin–orbit coupling a gap in r²SCAN is usually too narrow, so it needn't be nearer the real one than the gap without."], "caution": "The crystal's structure or ground state is in some doubt; see the notes after the results.", "values": {"formation_energy_with_its_atom_put_in_its_element_eV": 2.56, "the_same_with_no_atom_moved_eV": 3.74, "element_as": "O₂ molecules", "change_of_net_moment_muB": 0.0}, "structure": {"cell": {"a": 10.189, "c": 8.925}, "sites": [["Ba", "1a", 0, 0, 0], ["Ba", "2d", "1/3", "2/3", 0.2466], ["Ba", "3e", 0.6339, 0, 0], ["Ba", "3f", 0.6698, 0, 0.5], ["Ba", "6g", 0.0314, 0.3346, 0.7361], ["Pt", "2c", 0, 0, 0.3458], ["Pt", "2d", "1/3", "2/3", 0.5912], ["Pt", "2d", "1/3", "2/3", 0.9001], ["O", "3f", 0.1484, 0, 0.5], ["O", "6g", 0.0069, 0.8329, 0.2215], ["O", "6g", 0.1719, 0.6497, 0.7458], ["O", "6g", 0.1755, 0.4897, 0.0251], ["O", "6g", 0.1764, 0.4939, 0.4663]], "relaxed_in": "r²SCAN", "starting_structure": "a calculated one from the Materials Project"}, "ground_state": {"method": "r²SCAN", "program": "dft", "energy_above_hull_meV_per_atom": 0, "magnetic_order": "none"}, "notes_on_the_results": {"notes": ["Of the sites that DFT relaxed, the cheapest is O5.", "Relaxing moves the nearest atom, Pt, by 0.22 Å inwards.", "The crystal's gap in r²SCAN is 2.40 eV, and the vacancy leaves no level deep in it, and no free electrons or holes. Its filled levels lie up to about 0.3 eV above the valence band, so any electrons that it frees lie there or lower.", "A learned potential (PET-OMat) gave DFT its first guesses, and found no other low minimum by pushing the atoms around this vacancy. From the undistorted crystal, DFT reached the same energy. Also relaxed: O4, 0.11 eV higher (its largest move is O's 0.39 Å); O1, 0.20 eV higher (its largest move is O's 0.12 Å); O2, 0.52 eV higher (its largest move is O's 0.33 Å); O3, 0.55 eV higher.", "The remaining notes are on the crystal's structure and ground state.", "The ground state's band edges weren't searched for again with spin–orbit coupling, so its gap with that may be too wide."]}, "run_times": {"this_property": ["The learned potential PET-OMat, relaxations of a supercell with a vacancy (95 atoms, 5 defect positions): 1.9 min on 16 vCPUs (AMD EPYC).", "r²SCAN relaxation in a fixed cell, 9 runs (9 k-points): from 7.5 min (96 atoms, 4 steps) to 19 min (95 atoms, 10 steps) on 16 vCPUs, summing to 2.1 h.", "r²SCAN single point, 24 runs: from 39 s (48 atoms, 36 k-points) to 15 min (95 atoms, 9 k-points, spin-polarised) on 16 vCPUs, summing to 2.7 h.", "r²SCAN single point (48 atoms, 18 k-points): 99 s on 4 vCPUs (Intel Xeon).", "Together these used 77 vCPU-hours.", "Its runs, timed or not, include those on the perfect crystal, but not any shared ones behind its element's energy."]}}